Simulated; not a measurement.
{"series": "Loss of NHtBu from MCp2(NHtBu) as a radical, in the gas", "what_changes": "the central atom, M", "about": "These values are gathered from the members' own records, and the series may have further members that aren't given here. A pair of members is compared in the methods that have both. The methods disagree on it if two put it in opposite orders, each by more than any stated margin, and it's otherwise too close to tell if one is within that margin. Signs are counted likewise. A percentage is null where the mean size is within the margin. Agreement between methods doesn't show that they're right.", "quantities": [{"quantity": "the reaction's enthalpy at 298 K, in kJ/mol", "methods_and_checks": ["Single points, in Gaussian bases, on PBE0-D3(BJ) structures, with shared vibrational and spin–orbit terms. CCSD(T) is in a triple-zeta basis, with MP2's correction to quadruple zeta. A member may never have been made. The check that follows covers only the members that are marked as within it. On 30 measured transition metals' bond enthalpies (nearly all to F, Cl or methyl, and none of them to Zr or Hf), ωB97M-V is off by a mean of 18 kJ/mol (4.8%), and passes the marks that were set beforehand."], "members": [{"member": "ScCp2(NHtBu)", "ωB97M-V": 345.3, "PBE0-D3(BJ)": 333.5, "r²SCAN-D4": 335.8, "ωB97M(2)": 365.0, "CCSD(T)": 369.2}, {"member": "YCp2(NHtBu)", "note": "The DFT code warned of YCp2 in CCSD(T) (large singles), so that method's value is less sure.", "ωB97M-V": 393.2, "PBE0-D3(BJ)": 370.9, "r²SCAN-D4": 366.8, "ωB97M(2)": 386.5, "CCSD(T)": 393.4}, {"member": "LaCp2(NHtBu)", "note": "CCSD(T) is unsure for LaCp2, whose T1 diagnostic is 0.070.", "ωB97M-V": 376.8, "PBE0-D3(BJ)": 350.9, "r²SCAN-D4": 343.5, "ωB97M(2)": 370.4, "CCSD(T)": 377.2}], "agreement": {"margin": 4.0, "all methods": {"on_each_member's_sign": {"agree": 3, "disagree": 0}, "on_each_pair's_order": {"agree": 3, "disagree": 0}}, "PBE0-D3(BJ) against ωB97M-V": {"on_each_member's_sign": {"agree": 3, "disagree": 0}, "on_each_pair's_order": {"agree": 3, "disagree": 0}, "mean_difference": -20.0, "mean_absolute_difference_as_percent_of_the_mean_size": 5.4, "mean_absolute_difference_in_changes_between_members_as_percent_of_their_mean_size": 29.4}, "r²SCAN-D4 against ωB97M-V": {"on_each_member's_sign": {"agree": 3, "disagree": 0}, "on_each_pair's_order": {"agree": 3, "disagree": 0}, "mean_difference": -23.1, "mean_absolute_difference_as_percent_of_the_mean_size": 6.2, "mean_absolute_difference_in_changes_between_members_as_percent_of_their_mean_size": 49.7}, "ωB97M(2) against ωB97M-V": {"on_each_member's_sign": {"agree": 3, "disagree": 0}, "on_each_pair's_order": {"agree": 3, "disagree": 0}, "mean_difference": 2.2, "mean_absolute_difference_as_percent_of_the_mean_size": 2.9, "mean_absolute_difference_in_changes_between_members_as_percent_of_their_mean_size": 55.1}, "CCSD(T) against ωB97M-V": {"on_each_member's_sign": {"agree": 3, "disagree": 0}, "on_each_pair's_order": {"agree": 3, "disagree": 0}, "mean_difference": 8.17, "mean_absolute_difference_as_percent_of_the_mean_size": 2.2, "mean_absolute_difference_in_changes_between_members_as_percent_of_their_mean_size": 49.5}}}, {"quantity": "the length of the bond that breaks, in Å", "methods_and_checks": ["Relaxed in PBE0-D3(BJ), in the DFT code. On 33 measured gas-phase bond lengths, PBE0-D3(BJ) is off by a mean of 0.009 Å (0.5%), and passes the marks that were set beforehand."], "members": [{"member": "ScCp2(NHtBu)", "PBE0-D3(BJ)": 2.011}, {"member": "YCp2(NHtBu)", "PBE0-D3(BJ)": 2.156}, {"member": "LaCp2(NHtBu)", "PBE0-D3(BJ)": 2.271}]}]}